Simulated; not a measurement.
{"formula": "Sr2GaAlSe5", "space_group": "Cmc2_1", "property": "point defect", "of": {"defect": "Li on Sr's site", "site": ["Sr", "4a", 0, 0.1156, 0]}, "method": {"name": "DD-RSH-CAM supercell at one k-point, with the atoms held where r²SCAN+rVV10 left them after a search in PBEsol, and corrected for its size", "program": "VASP 6.6.1, with our DFT code for the band gap and the permittivities, and pydefect 0.10.1 for the correction", "known_error": "Four deep acceptors' levels were 0.4 to 1.2 eV deeper than measured."}, "notes": ["This Li has no valence electron left to give once the defect's charge is −1, so at +1 the further holes are on the host's atoms. Only the nearest neighbours are listed, so longer bonds may be left out.", "The remaining notes are on the crystal's structure and ground state.", "The gap in r²SCAN+rVV10 is typically 20 to 30% too narrow, by our tests."], "caution": "Some of these results are doubtful; see the notes after them.", "structure": {"cell": {"a": 3.889, "b": 18.713, "c": 12.404}, "sites": [["Sr", "4a", 0, 0.1156, 0], ["Sr", "4a", 0, 0.1231, 0.3794], ["Ga", "4a", 0, 0.4371, 0.2329], ["Al", "4a", 0, 0.2265, 0.6575], ["Se", "4a", 0, 0.0429, 0.6222], ["Se", "4a", 0, 0.2835, 0.0216], ["Se", "4a", 0, 0.3114, 0.2926], ["Se", "4a", 0, 0.3525, 0.687], ["Se", "4a", 0, 0.4956, 0.4007]], "relaxed_in": "r²SCAN+rVV10", "starting_structure": "a calculated one from the Alexandria database"}, "values": {"host_band_gap_eV": 2.65, "stable_charges": [1, 0, -1], "further_charges_may_be_stable": true, "transition_levels": [{"charges": "+1/0", "above_valence_band_eV": 0.26, "below_conduction_band_eV": 2.39}, {"charges": "0/-1", "above_valence_band_eV": 0.57, "below_conduction_band_eV": 2.08}]}, "ground_state": {"method": "r²SCAN+rVV10", "program": "our DFT code", "energy_above_hull_meV_per_atom": 67, "magnetic_order": "none"}, "notes_on_the_results": {"notes": ["Charges from +1 to −1 were calculated, in a supercell of 54 atoms whose images lie 11.0 Å apart. There, at one mean-value k-point, away from Γ, VASP relaxed ten defect structures with PBEsol, and then, with r²SCAN+rVV10, the best at each charge that the defect held. A relaxation stops, often at its first step in the second functional, once it is predicted to gain under 4 meV more in the first or 8 meV in the second, and that gain is counted. One that runs out of steps may have up to 50 meV left. The size correction (after Kumagai and Oba) uses a static permittivity of 12.5 to 16.3 by axis. Of two sites it is on the one that is lowest at a charge of −1, by 0.08 eV in PBEsol. Its other charges were started only there, and on another site its levels may differ.", "VASP then ran DD-RSH-CAM on three of the defect's structures and on the perfect cell, with the atoms held. Those are the states that were stable in r²SCAN or might become so, and the hybrid hasn't tested any other charge. The valence-band top is the perfect cell's highest level, moved by r²SCAN's step from its k-point to the true top, and the gap of 2.7 eV is DD-RSH-CAM's by our DFT code. DD-RSH-CAM's share of exact exchange falls from 100% at short range to 16% at long range, which is the inverse of the crystal's electronic permittivity, and is half way between at 0.4 Å.", "As the Fermi level rises through the gap, the defect's charge goes from +1 to 0, then −1. (+1/0) lies 0.26 eV above the valence-band top and 2.39 eV below the conduction-band bottom. (0/−1) lies 0.57 eV above the valence-band top and 2.08 eV below the conduction-band bottom.", "Counting from the valence-band top, the study from r²SCAN+rVV10's energies, in HSE06's gap of 2.3 eV, has (0/−1) at 0.53 eV. That puts (0/−1) 1.74 eV below HSE06's conduction-band bottom. That study's energy at a charge of 0 isn't plain r²SCAN's, whose self-interaction tends to spread a carrier. The trapped hole's energy is taken from its orbital, as calculated in the same structure without that carrier.", "At a charge of −1, it has 5 Se at 2.66 to 3.11 Å, where Sr had 8 Se at 3.08 to 3.50 Å (of which 3 Se are now 3.68 to 4.38 Å away), and lies 0.9 Å off the site. At a charge of 0, with one unpaired electron and 83% of the atoms' spin on two Se, it has 5 Se at 2.66 to 3.07 Å, where Sr had 8 Se at 3.08 to 3.50 Å (of which 3 Se are now 3.70 to 4.57 Å away), and lies 1.0 Å off the site. At a charge of +1, it has 6 Se at 2.60 to 3.55 Å, where Sr had 8 Se at 3.08 to 3.50 Å (of which 2 Se are now 3.54 to 3.83 Å away), and lies 0.6 Å off the site, and 2 Se atoms have moved 0.8 Å towards the defect's site, and two Se have formed a bond of 2.44 Å.", "With self-interaction taken out, the study in r²SCAN traps a hole 0.53 eV from the valence-band top, at a charge of 0. Methods can differ by half an eV or more on such a carrier, even on one structure.", "No starting structure put a second hole into the first one's distortion, so a state with two may lie lower than any here, which would deepen its level or add one."]}, "run_times": {"this_property": ["Our DFT code, r²SCAN DFPT permittivity and Born charges with their ground state (18 atoms, 40 k-points, further k-points of its own for the field's response): 92 s on 16 vCPUs (AMD EPYC).", "Our DFT code, RPA@r²SCAN dielectric matrix at one q-point with its ground state (18 atoms, 3 k-points, 1,883 empty bands, 150 eV screening cutoff): 3.1 min on 16 vCPUs (Intel Xeon).", "Our DFT code, DD-RSH-CAM single point (18 atoms, 20 k-points): 4.3 min on 16 vCPUs (Intel Xeon).", "Our DFT code, DD-RSH-CAM's screened stand-in single point with band energies (18 atoms, 20 k-points, bands at 1 k-point): 2.2 min on 16 vCPUs (Intel Xeon).", "Our DFT code, r²SCAN single point, 2 runs (18 atoms): 13 s (20 k-points) and 39 s (80 k-points) on 4 vCPUs (AMD EPYC).", "Our DFT code, r²SCAN single point with band energies (18 atoms, 20 k-points, bands at 48 k-points): 17 s on 16 vCPUs (AMD EPYC).", "Our DFT code, r²SCAN single point with band energies, 2 runs (18 atoms): 20 s (20 k-points, bands at 8 k-points) and 31 s (81 k-points, bands at 4 k-points) on 4 vCPUs (AMD EPYC).", "Our DFT code, HSE06 single point with band energies (18 atoms, 20 k-points, bands at 1 k-point): 3.3 min on 16 vCPUs (AMD EPYC).", "Our DFT code, r²SCAN DFPT Γ-point phonons, permittivity and Born charges with their ground state (18 atoms, 40 k-points, further k-points of its own for the field's response): 2.8 min on 16 vCPUs (AMD EPYC).", "pydefect, finite-size charge corrections, 19 runs: 2 to 5 s each on 4 vCPUs, summing to 51 s.", "Its runs, timed or not, include those on the perfect crystal, and the semilocal search for the defect's structures."]}}